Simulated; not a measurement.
{"formula": "CeAsO4", "space_group": "P2_1/c", "property": "relaxed structure and formation energy", "method": {"name": "r²SCAN+U (U = 1 eV on Ce)", "program": "dft", "known_error": "On oxides and halides of Ce and uranium in our tests, it missed measured formation enthalpies by 0.04 eV per atom on average."}, "notes": ["A learned potential took the relaxation's first steps, and DFT finished it. No distortion of lower symmetry was looked for, except any that an order of spins or orbitals brings, so the crystal may be unstable against one.", "The hull is built from a list of measured and predicted phases of these elements, in the same method. Most of those were relaxed by a learned potential and then loosely by DFT, which in a few left the potential's cell as it was.", "The energies of the metals with a U, and of O₂, F₂ and Cl₂, each have a shift that is fitted to measured formation enthalpies.", "A label such as O1 counts that element's sites, in the structure's order.", "The formation energy is relative to Ce's fitted energy, black As (not its usual form) and O₂'s fitted energy.", "A real form can lie above another if it is made at high pressure or temperature. DFT can also misrank two forms, as r²SCAN puts rutile above anatase, and hcp Co above bcc.", "The electrons with a U may settle in several states, and this is the lowest that a search found in this cell. The moment on Ce is the spin alone, without the orbital moment, which opposes the spin and is usually larger.", "In our tests on UO₂, CeO₂ and CeF₃, the gap in r²SCAN+U was about 1 to 3 eV too narrow (against the measured gaps in Chen and Kaltsoyannis, J. Phys. Chem. C 126, 11426, 2022; Lukens et al., Chemical Science, 2023; and Itoh et al., Journal of Luminescence, 2009).", "r²SCAN+U can choose the wrong magnetic order, or give one to a crystal that really has none."], "caution": "Some of these results are doubtful; see the notes after them.", "values": {"formation_energy_eV_per_atom": -2.676, "energy_above_hull_meV_per_atom": 6, "band_gap_eV": 1.91, "gap_is_direct": false, "least_direct_gap_eV": 1.92, "density_g_per_cm3": 5.66, "volume_Å3_per_atom": 13.64, "magnetic_order": "ferromagnetic", "kind_of_order_is_decided_in_this_method": false, "net_moment_μB_per_formula_unit": 1.0, "dimensions_of_bonding": 3, "is_polar": false, "nearest_neighbours_Å": {"As–O": 1.68, "Ce–O": 2.47}, "neighbours": {"Ce": "9 O at 2.47 to 2.94 Å [1 more O at 3.36 Å]", "As": "4 O (1 at 1.68 and 3 at 1.69 Å) [AsO₄ tetrahedron, angles 100 to 116°]", "O1": "1 As at 1.69 Å and 3 Ce (1 at 2.54, 1 at 2.65 and 1 at 2.94 Å)", "O2": "1 As at 1.69 Å and 2 Ce at 2.49 and 2.56 Å", "O3": "1 As at 1.69 Å and 2 Ce at 2.47 and 2.59 Å", "O4": "1 As at 1.68 Å and 2 Ce at 2.47 and 2.54 Å"}, "lowest_mixture_of_other_formulas": [{"formula": "Ce2O(AsO4)2", "space_group": "Cmce", "share_of_atoms": 0.542, "formation_energy_eV_per_atom": -2.506, "structure_is_by_analogy": true}, {"formula": "CeO2", "space_group": "Fm-3m", "share_of_atoms": 0.25, "formation_energy_eV_per_atom": -3.768, "structure_is_from": "the Materials Project"}, {"formula": "As2O3", "space_group": "P2_1/c", "share_of_atoms": 0.208, "formation_energy_eV_per_atom": -1.354, "structure_is_from": "the Materials Project"}], "energy_above_that_mixture_meV_per_atom": -95}, "measured": ["Measured at an unlisted temperature: a = 6.759 Å, b = 7.177 Å, c = 8.392 Å and β = 126.49° (Acta Crystallographica E, 2002; COD 2201251). The relaxed volume is the same. In the measured cell, the relaxed fractional coordinates put every atom within 0.03 Å of its measured place.", "Measured: volume 13.64 Å³/atom (293 K, diffraction)."], "structure": {"cell": {"a": 6.739, "b": 7.185, "c": 8.397, "beta": 126.37}, "sites": [["Ce", "4e", 0.1829, 0.153, 0.2817], ["As", "4e", 0.3115, 0.6632, 0.1971], ["O", "4e", 0.1093, 0.6575, 0.6104], ["O", "4e", 0.1785, 0.0027, 0.7471], ["O", "4e", 0.3443, 0.6085, 0.0178], ["O", "4e", 0.3941, 0.2141, 0.1174]], "relaxed_in": "r²SCAN+U (U = 1 eV on Ce)", "before_relaxation": {"source": "a measured one from the Crystallography Open Database", "space_group": "P2_1/c", "cell": {"a": 6.759, "b": 7.177, "c": 8.392, "beta": 126.49}, "sites": [["Ce", "4e", 0.182, 0.1537, 0.2809], ["As", "4e", 0.3099, 0.663, 0.1964], ["O", "4e", 0.1085, 0.6594, 0.6098], ["O", "4e", 0.1766, 0.004, 0.7457], ["O", "4e", 0.3413, 0.6083, 0.0155], ["O", "4e", 0.3958, 0.2171, 0.1192]]}}, "notes_on_the_results": {"notes": ["A like structure relaxes to a lower minimum, which may have another magnetic order, so the kind of order isn't decided.", "The lowest orders that were compared lie within 1 meV per magnetic atom of each other, so in this method the crystal would order only below about 10 K, if at all, unless other pairs of spins couple more strongly.", "Through its 9 O, Ce shares edges with 6 Ce and 2 As, and corners with 5 As. Through its 4 O, As shares edges with 2 Ce, and corners with 5 Ce.", "The crystal lies 6 meV per atom above another structure of this formula, one from the Materials Project in space group P2_1/c, which starts out like this one and relaxes to a lower minimum. That structure has a formation energy of −2.683 eV per atom and 13.6 Å³ per atom, and is listed with 24 atoms in its primitive cell. On its own mesh of k-points, that structure's gap is 1.9 eV in r²SCAN+U (a full calculation may find another magnetic order, and a gap that differs by about 1 eV).", "The magnetic order is undecided, since the lowest states are too close to rank with confidence.", "The gap depends on the order: in r²SCAN+U and on the same k-points, another state, with opposed spins and no net moment, has a gap that is 0.05 eV wider.", "Occupations of the f shells' natural orbitals, out of 1 for each spin, with U = 1 eV on Ce: Ce, majority 1.00, 0.02 × 3, 0.01 × 3 and minority 0.02 × 3, 0.01 × 4.", "The band gap is indirect, from a point near k = (0.45, 0.4, 0.02) to a point near k = (0.16, 0.18, −0.47). Both edges of the gap belong to the majority spin. The least direct gap within one spin lies at the zone-boundary point k = (0, 0.5, 0.5). Here k is in the reciprocal axes of the conventional cell.", "The lower structure of this formula is probably the crystal itself, calculated on other k-points, so the energy above the hull may be only their error."]}, "run_times": {"relaxation_and_ground_state": ["The learned potential PET-MAD, first guess at the structure, which DFT may not use (24 atoms): 16 s on 4 vCPUs (AMD EPYC).", "r²SCAN+U single point, 18 runs (spin-polarised): from 31 s (24 atoms, 36 k-points) to 4.3 min (24 atoms, 126 k-points) on 16 vCPUs (AMD EPYC), summing to 24 min.", "r²SCAN+U single point, 4 runs (24 atoms, light settings): from 42 s (36 k-points) to 81 s (32 k-points, spin-polarised) on 4 vCPUs (AMD EPYC), summing to 4.0 min.", "r²SCAN+U search for the lowest filling of the orbitals, 2 runs (24 atoms, 8 k-points, spin-polarised, light settings): 56 s to 3.1 min each on 4 vCPUs (AMD EPYC).", "r²SCAN+U relaxation (24 atoms, 36 k-points, spin-polarised, 7 steps): 3.0 min on 16 vCPUs (AMD EPYC).", "r²SCAN+U single point with band energies, 2 runs (24 atoms, 126 k-points, spin-polarised): 95 s (bands at 57 k-points) and 1.7 min (bands at 78 k-points) on 16 vCPUs (AMD EPYC).", "Together these used 8.5 vCPU-hours."]}}